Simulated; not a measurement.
{"title": "A matched pair for the selective deposition of Al₂O₃: Al(iBu)₃, with no inhibitor, on Cu(111) and on SiOCH", "precursor": "Al(iBu)₃ [triisobutylaluminium]", "series": ["Selective deposition: each precursor, with no inhibitor, on two surfaces. The first is bare Cu(111), and the second is methylated amorphous SiO₂ (a model of SiOCH), with 2.8 Si–CH₃ and 1.4 OH per nm²"], "method": "Plane-wave PAW DFT, on periodic slabs. Learned potentials quenched any glass and proposed the poses and paths, and r²SCAN+rVV10 refined the lowest, so it gives the structures, bond lengths and charges. The other functionals' energies are single points on those structures, with hybrids only where the slab has a gap. A lower pose or path may exist, and only a few sorts of first reaction were searched.", "known_errors": "Such calculations failed our test of whether they predict a measured selectivity. A kinetic rule, which we fixed beforehand, turned their energies into a call of growth on one surface, on the other, or with no selectivity. It was right for 22 of 50 published cases (44%), where always saying “no selectivity” is right for 25. Of the 25 selective cases it got 6 and had 3 backwards, and it called 9 of the other 25 selective. Where all the functionals agreed it was right for 19 of 38. On 24 further cases it got 11, as does that same guess. This tests the slabs, the energies and that rule together, and says nothing of any one energy's accuracy. The simpler comparisons of rates that are given here weren't tested themselves, and neither they nor the methods' agreement should be read as a forecast of whether or where a film grows. Each surface is one small, ideal patch, which is taken to stay as it is. A rate is that of the most reactive site that was found, however scarce, so a face with few such sites can seem as reactive as one with many. Steps, grain boundaries, dirt, later reactions, the precursor's decomposition in the gas and the growth of nuclei are left out, so a ratio of first steps' rates isn't a film's selectivity. This method's transition states missed our check against measurements: r²SCAN+rVV10 put 18 of 19, mostly of small molecules on silicon and metals, lower against the gas than experiments do, and was off by 0.38 eV on average (76% of their mean size, or 3.7 decades in a rate at 250 °C), and rev-vdW-DF2 by 0.30 eV (59%). A second check judged r²SCAN+rVV10's mean errors by pass marks that we fixed beforehand. Its measurements are mostly of small molecules, and its desorptions mostly of weakly bound ones, near 200 K. The 55 free-energy barriers to desorption from metals were 22% off, mostly too high, which passes, but is no better than guessing one value for all (rev-vdW-DF2 was 30% off, mostly too low, and misses). Without Au and Ag r²SCAN+rVV10's error is 32%, which would miss. The 31 on bare oxides and graphite were 18% off, which passes (rev-vdW-DF2 was 29% off, and misses). The 20 prefactors of desorption were 1.5 decades off, mostly too high, which only just passes, but is no better than guessing one value for all. The 16 free-energy barriers to a first reaction on metals were 26% off, mostly too low, which misses (rev-vdW-DF2 was 26% off, mostly too low, and misses). The 14 free-energy barriers to a layer's decomposition on metals were 51% off, mostly too high, which misses, and is no better than guessing one value for all (rev-vdW-DF2 was 50% off, and misses). The worst was four times too high, in a perfect layer that left its fragments no free site, and 3 more layers gave no value. The 10 chances that a precursor reacts at a collision were 4.2 decades off, too high in 8, which misses, and is no better than guessing one value for all (rev-vdW-DF2 was 4.0 decades off, too high in 8, and misses). About half of those references are our estimates from the dose that saturates a face, whereas the calculation is for its best site. The 12 chances that H₂ or CH₄ reacts at a collision with a metal were 1.6 decades off, too high in 12, which passes (rev-vdW-DF2 was 1.0 decades off, too high in 10, and passes). The 43 full layers' densities were 27% off, which misses. On metals the outcome was right for 42 of 43 molecules that react on heating, and 18 of 27 that leave whole, which misses. Another 5 of its slowest cases hadn't ended. No rate was checked for a precursor of Mo, Ru or Hf, on a native oxide, or for any precursor on a layer. The SiOCH slab may not be in its lowest form. ", "definitions": "Energies are electronic ones, in eV, with no zero-point term. A binding energy, a top and a reaction energy count from the surface and the molecule apart, and are negative where they lie lower. A reaction's top is its highest saddle, or what stands in for one, and its products may lie higher still. Its barrier is that top above the whole molecule's bound state, as it's given. No barrier was searched between that state and the gas or a path's start, so the desorption barrier is taken as the binding's size. A reaction's values are those of the site where its path was followed, and its product may lie lower at another. A table of the fastest reaction's rates takes each method's own fastest at each temperature. A star marks what is bound to the surface, and ·H a molecule or ligand that has taken up a hydrogen.", "rates": {"about": "Rates are by transition-state theory, from each named method's energies on r²SCAN+rVV10's structures, with a value for each temperature. The spread is the range of the methods' logarithms. rev-vdW-DF2 and optB88-vdW are close kin, so their agreement shows little. Gases are ideal, with their translation, rigid rotation, symmetry number and spin. Calculated vibrations are r²SCAN+rVV10's harmonic ones, of the whole molecule and of the surface's light atoms that it engages. A small imaginary one counts as real, and any under 50 cm⁻¹ is raised to that. Every site is taken to cover 0.2 nm², to match the calculated one, to ignore its neighbours and to trap each molecule that strikes it while it's empty. Desorption follows from that by detailed balance. “At once” marks a constant over kT/h, about 10¹³ s⁻¹, where this theory fails and no spread is given. A reaction's rate is how fast an unreacted site is converted for good, if that were its only reaction. A product can fall back until its by-product leaves, or until a further step uses it up, which is assumed to take a second. Only the time that a site spends unreacted is counted, so a rate can exceed that step's. An H atom that splits off an arriving molecule on a metal is assumed not to return. The rate includes the wait for a molecule, so it can't exceed the collisions, and methods that all reach that limit may still differ on the barrier. Tunnelling, other conformers and a weakly bound molecule's free gliding are left out, so the spread isn't the whole error. These are single steps on an ideal face, and not rates of growth.", "celsius": [150, 250, 350], "pressures_Pa": {"precursor": 10}}, "surfaces": {"Cu(111)": {"is": "bare Cu(111)", "work_function_eV": {"r²SCAN+rVV10": 4.94}}, "SiOCH": {"is": "methylated amorphous SiO₂ (a model of SiOCH), with 2.8 Si–CH₃ and 1.4 OH per nm²", "note": "This is one patch of 1.5 nm² of one glass, whose sites differ from each other and from other patches'. It has strained small rings, and hollows about 5 Å deep. Its methyls are all on top, where a real low-k film also has them inside, and often pores.", "slab's_band_edges_from_the_vacuum_eV": {"r²SCAN+rVV10": {"highest_filled": -7.73, "lowest_empty": -1.43}, "HSE06-D3(BJ)": {"highest_filled": -8.57, "lowest_empty": -1.24}}}}, "precursor_on_the_clean_surfaces": {"Cu(111)": {"cell": "1.48 nm², 108 atoms before the gas, 3×3 k-points and 510 eV", "whole_molecule": {"held_by": "3 bonds between its Al and the face's Cu", "shortest_distances_Å": {"its Al to the face's Cu": 2.73}, "its_most_stretched_bond": "Al–C, by 3%", "bader_charge_of_the_bound_molecule_e": 0.01, "binding_energy_eV": {"r²SCAN+rVV10": -1.83, "rev-vdW-DF2": -1.35, "optB88-vdW": -1.56, "spread": "0.48 eV (26%)"}, "vibrations": "calculated", "desorption": {"log10_prefactor_per_second_at_250_C": 18.6, "log10_rate_constant_per_second": {"r²SCAN+rVV10": [-3.7, 0.6, 3.5], "rev-vdW-DF2": [2.1, 5.3, 7.4], "optB88-vdW": [-0.4, 3.2, 5.7], "spread": [5.8, 4.7, 3.9]}}}, "fastest_reaction_by_r²SCAN+rVV10_at_250_C": {"equation": "Al(iBu)₃ → AlC₈H₁₈* + C₄H₈* + H*, in which further bonds part too", "doubts": ["Some of these results are doubtful; see the notes after them."], "sort": "scission of one of its C–H bonds", "lengths_at_its_top_Å": {"C–H, parting": 1.76}, "bader_charge_of_the_gas's_atoms_at_its_end_e": 0.2, "barrier_eV": {"r²SCAN+rVV10": 0.9, "rev-vdW-DF2": 0.9, "optB88-vdW": 0.95, "spread": "0.05 eV (6%)"}, "top_eV": {"rev-vdW-DF2": -0.46, "optB88-vdW": -0.61}, "reaction_energy_eV": {"r²SCAN+rVV10": -2.01, "rev-vdW-DF2": -1.48, "optB88-vdW": -1.65, "spread": "0.53 eV (26%)"}, "vibrations": "calculated", "log10_prefactor_per_second_at_250_C": 12.4, "notes_on_the_results": {"doubts": ["By r²SCAN+rVV10 at 250 °C its H could return within a second, so its rate holds only if that H is carried off.", "Another proposed path, which might be lower, came to nothing in DFT.", "Bonds other than its own changed too, and the energies include that.", "Its reaction energy is that of a lower form of the product, to which no way was calculated."]}}, "log10_rate_of_the_fastest_reaction_per_site_per_second": {"r²SCAN+rVV10": [3.0, 4.1, 4.2], "rev-vdW-DF2": [3.1, 3.7, 2.9], "optB88-vdW": [2.5, 4.0, 3.9], "spread": [0.6, 0.4, 1.3]}, "other_reactions": [{"equation": "Al(iBu)₃ → Al(iBu)₂* + iBu*", "r²SCAN+rVV10": {"top_eV": -1.66, "reaction_energy_eV": -1.92}, "notes_on_the_results": {"doubts": ["At 250 °C its product mostly falls back."]}}]}, "SiOCH": {"cell": "1.45 nm², 109 atoms before the gas, 1×1 k-points and 540 eV", "doubts": ["Some of these results are doubtful; see the notes after them."], "whole_molecule": {"held_by": "1 bond between its Al and the face's O", "shortest_distances_Å": {"its Al to the face's O": 2.02}, "bader_charge_of_the_bound_molecule_e": 0.04, "binding_energy_eV": {"r²SCAN+rVV10": -1.3, "rev-vdW-DF2": -1.16, "optB88-vdW": -1.57, "HSE06-D3(BJ)": -1.4, "ωB97M-V": -1.39, "spread": "0.41 eV (32%)"}, "vibrations": "calculated", "desorption": {"log10_prefactor_per_second_at_250_C": 20.0, "log10_rate_constant_per_second": {"r²SCAN+rVV10": [5.7, 8.5, 10.3], "rev-vdW-DF2": [7.4, 9.9, 11.5], "optB88-vdW": [2.5, 5.9, 8.1], "HSE06-D3(BJ)": [4.6, 7.5, 9.5], "ωB97M-V": [4.6, 7.6, 9.6], "spread": [4.9, 4.0, 3.4]}}}, "fastest_reaction_by_r²SCAN+rVV10_at_250_C": {"equation": "O–H* + Al(iBu)₃ → O–Al(iBu)₂* + isobutane", "sort": "exchange of its iBu with the face's O–H", "lengths_at_its_top_Å": {"O–H, parting": 1.11, "Al–C, parting": 2.09, "H–C, forming": 1.6, "Al–O, forming": 1.91}, "barrier_eV": {"r²SCAN+rVV10": 0.3, "rev-vdW-DF2": 0.27, "optB88-vdW": 0.32, "HSE06-D3(BJ)": 0.29, "ωB97M-V": 0.45, "spread": "0.18 eV (60%)"}, "top_eV": {"r²SCAN+rVV10": -1.0, "rev-vdW-DF2": -0.89, "optB88-vdW": -1.25, "HSE06-D3(BJ)": -1.11, "ωB97M-V": -0.95, "spread": "0.36 eV (36%)"}, "reaction_energy_with_the_by_product_in_the_gas_eV": {"r²SCAN+rVV10": -2.38, "rev-vdW-DF2": -2.27, "optB88-vdW": -2.54, "HSE06-D3(BJ)": -2.43, "ωB97M-V": -2.42, "spread": "0.27 eV (11%)"}, "desorption_barrier_of_the_by_product_eV": {"r²SCAN+rVV10": 0.38, "rev-vdW-DF2": 0.33, "optB88-vdW": 0.51, "HSE06-D3(BJ)": 0.42, "ωB97M-V": 0.43, "spread": "0.18 eV (47%)"}, "vibrations": "calculated", "log10_prefactor_per_second_at_250_C": 13.1}, "log10_rate_of_the_fastest_reaction_per_site_per_second": {"r²SCAN+rVV10": [4.3, 4.2, 4.1], "rev-vdW-DF2": [4.3, 4.2, 3.9], "optB88-vdW": [4.3, 4.2, 4.2], "HSE06-D3(BJ)": [4.3, 4.2, 4.2], "ωB97M-V": [4.3, 4.2, 4.1], "spread": [0.0, 0.0, 0.3]}, "notes_on_the_results": {"doubts": ["The bound molecule comes within 2.8 Å of its periodic image, so its energy includes that contact."]}}}, "comparison": {"about": "These are calculated steps on ideal slabs, and no forecast of whether or where a film grows, even where the methods agree. A rule that we built on such steps called 22 of 50 published cases of selective deposition rightly (44%), where always saying “no selectivity” gets 25. What follows comes from the same states as the rates above. The precursor's uptake is how often an empty site gains it for at least a second. Where the bound molecule stays that long, every collision is assumed to count, less any that a calculated saddle before that state turns back. Otherwise it's the collisions times the chance of its likeliest reaction that leaves its central atom there. It has a range where a product can fall back or carry that atom off, or where the whole molecule, if it ignored its neighbours, would fill most sites but leaves within a second, as the further step that uses that state up takes a second or no time. Where r²SCAN+rVV10 has a by-product leave within that second, its calculated exit is the further step, and gives no range.", "log10_of_the_precursor's_uptake_on_Cu(111)_over_that_on_SiOCH": {"r²SCAN+rVV10": [0.0, 0.0, 0.0], "rev-vdW-DF2": [0.0, -0.5, "-1.1 to 0.2"], "optB88-vdW": [0.0, 0.0, -0.3], "spread": [0.0, 0.5]}, "at_250_C": "By r²SCAN+rVV10, on Cu(111) the precursor is taken up by reacting (Al(iBu)₃ → AlC₈H₁₈* + C₄H₈* + H*, in which further bonds part too), at about 10^4 s⁻¹. On Cu(111) that holds only if the H that it loses doesn't return. On SiOCH the precursor is taken up by reacting (O–H* + Al(iBu)₃ → O–Al(iBu)₂* + isobutane), at about 10^4 s⁻¹. Its calculated uptake is within tenfold on the two by all 3 methods. It's over 1 s⁻¹ on both by all 3 methods."}, "run_times": {"about": "Measured hours of all the calculations that this pair draws on, most of which other records share. A card is a GPU.", "programs": ["dft", "dft", "PET-MAD-S 1.6.0", "dft-python", "simple-dftd3 1.7"], "r²SCAN+rVV10": {"core_hours": 1597.17}, "rev-vdW-DF2": {"core_hours": 47.4}, "optB88-vdW": {"core_hours": 65.26}, "HSE06-D3(BJ)": {"core_hours": 11.24}, "ωB97M-V": {"core_hours": 22.06, "card_hours": 0.01}, "searches, and other runs": {"core_hours": 329.89, "card_hours": 0.04}}}